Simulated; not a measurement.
{"formula": "Pr4CuBr5", "space_group": "C2/m", "property": "orbital make-up of the electronic states", "method": {"name": "r²SCAN+rVV10, with Löwdin's projections of the states", "program": "our DFT code", "known_error": "In our tests on 61 crystals, our DFT code and VASP agreed within 0.05 eV on a centre and 1 point on a share nine times in ten, but another choice of orbitals often changes a share by 10 to 60% of itself, and typically moves a centre by 0.1 eV, or by 0.3 for an early metal's d and 0.7 for a metal's p."}, "notes": ["Our DFT code projects the states on free atoms' orbitals, made orthogonal by Löwdin's method, and our own script averages over energy, so counts and shares are approximate.", "A shell's centre is the mean energy of the middle 80% of its filled states, over all its element's atoms, and its marks are the means around their 10% and 90% points. Its count includes its share of the bonds, so a formally empty shell has one too.", "Energies are from the Fermi level, and states are counted down to −12 eV, or −17 for Pr 5d and Br 4p. A shell may have gaps between its marks, so its centre is a mean and needn't be a level. Weight in a distant band can pull a mark far out, and the centre too.", "Densities of states are of both spins, and are converged to about 5%, except beside narrow peaks and in dips. Those at the Fermi level are averaged over about 0.1 eV, so beside a steep edge they take in its tail.", "The rest of the states lies in shells that aren't named, such as most elements' outer s, or in no orbital, as between the atoms. Most metals' empty p shells aren't projected on, so their neighbours' counts and shares take in part of that weight.", "The d shell of Pr is wide enough to take in part of the neighbours' states, so its weight in the filled states and at the Fermi level can be too high.", "These states are calculated without spin–orbit coupling, which would split Br 4p.", "The remaining notes are on the crystal's structure and ground state.", "Pr is calculated as trivalent, with its 4f electrons held in the core, so their moment and levels are left out. Its PAW file is pslibrary's, regenerated with an added f projector that was set by agreement with VASP.", "r²SCAN binds monovalent Cu in halides too weakly against divalent Cu and the metal, by 0.3 to 0.5 eV for each Cu atom in our tests against measurement. So it makes the real CuCl, CuBr and CuI unstable, and halides with less Cu too stable."], "values": {"filled_shells": {"Pr 5d": {"electrons_per_atom": 2.1, "centre_eV": -2.31, "lower_mark_eV": -5.8, "upper_mark_eV": -0.2}, "Cu 3d": {"electrons_per_atom": 9.6, "centre_eV": -3.45, "lower_mark_eV": -3.6, "upper_mark_eV": -3.3}, "Br 4p": {"electrons_per_atom": 5.3, "centre_eV": -5.21, "lower_mark_eV": -6.1, "upper_mark_eV": -4.4}}, "states_at_the_fermi_level_per_eV_per_atom": 0.42, "mean_states_per_eV_per_atom_in_ranges_from_the_fermi_level": {"−1.5 to 0 eV": 0.4, "−0.3 to 0 eV": 0.62, "0 to 0.3 eV": 0.41, "0 to 1.5 eV": 0.46}, "shares_at_the_fermi_level_percent": {"Pr 5d": 82, "Br 4p": 4, "Cu 3d": 3, "the rest": 11}, "states_at_the_fermi_level_per_eV_per_atom_of_its_element": {"Pr 5d": 0.87, "Cu 3d": 0.14, "Br 4p": 0.034}}, "structure": {"cell": {"a": 18.49, "b": 4.066, "c": 8.626, "beta": 104.13}, "sites": [["Pr", "4i", 0.1587, 0, 0.0794], ["Pr", "4i", 0.4953, 0, 0.7708], ["Cu", "2a", 0, 0, 0], ["Br", "2c", 0, 0, 0.5], ["Br", "4i", 0.3323, 0, 0.1844], ["Br", "4i", 0.3264, 0, 0.6551]], "relaxed_in": "r²SCAN+rVV10", "starting_structure": "a calculated one from the Alexandria database"}, "ground_state": {"method": "r²SCAN+rVV10", "program": "our DFT code", "energy_above_hull_meV_per_atom": 7, "magnetic_order_without_4f_moments": "none"}, "notes_on_the_results": {"notes": ["Within 1.5 eV of the Fermi level the density of states, per eV and atom and averaged over about 0.1 eV, is highest (0.94) at −0.50 eV. It stays above half of that from −0.72 to −0.08 eV. Unaveraged, it is under 0.002, as in a gap or a very light band, from about −2.78 to −1.33 eV."]}, "run_times": {"this_property": ["Our DFT code, r²SCAN+rVV10 single point with density of states (10 atoms, 405 k-points, 2,312-point k-mesh for the density of states): 4.1 min on 16 vCPUs (Intel Xeon)."]}}